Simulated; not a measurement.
{"formula": "SiO2", "space_group": "P3_221", "property": "point defect", "of": {"defect": "Sb on Si's site"}, "method": {"name": "DD-RSH-CAM supercell at one k-point, with the atoms relaxed from where r²SCAN left them after a search in PBEsol, and corrected for its size, with r²SCAN's changes of energy in a larger supercell of 162 atoms", "program": "VASP 6.6.1, with our DFT code for the band gap and the permittivities, and pydefect 0.10.1 for the correction", "known_error": "Seventeen donors' levels were 0.19 eV from measured ones on average, but the six deeper than 0.1 eV were 0.4 off and the worst 1.7; those tests had no larger supercell and no relaxation in the hybrid. This method failed a later check on impurities of many sorts, though it would have passed without the cases in Ge. It missed 6 of 24 measured levels, and we allowed at most a fifth. With each missed one put at a band edge, it was off by 19% of the gap on average, and a guess of mid-gap by 28%. That leaves out 82 more, which it hadn't settled or hadn't been run for. Of the 17 in hosts other than Ge it missed 3, and was off by 14%, against that guess's 25%."}, "notes": ["Charges from +1 to −3 were calculated, in a supercell of 72 atoms whose images lie 9.8 Å apart. There, at one mean-value k-point, away from Γ, VASP relaxed 21 defect structures with PBEsol, and then, with r²SCAN, the best at each charge that the defect held. A relaxation stops, often at its first step in the second functional, once it is predicted to gain under 4 meV more in the first or 8 meV in the second, and that gain is counted. One that runs out of steps may have up to 50 meV left. The size correction (after Kumagai and Oba) uses a static permittivity of 4.4 to 4.6 by axis.", "Only the nearest neighbours are listed, so longer bonds may be left out.", "The remaining notes are on the crystal's structure and ground state.", "The gap in r²SCAN is typically 20 to 30% too narrow, by our tests."], "caution": "Some of these results are doubtful; see the notes after them.", "values": {"host_band_gap_eV": 10.94}, "structure": {"cell": {"a": 4.923, "c": 5.418}, "sites": [["Si", "3a", 0.4693, 0, "2/3"], ["O", "6c", 0.1448, 0.7315, 0.5483]], "relaxed_in": "r²SCAN", "starting_structure": "a measured one from the Crystallography Open Database"}, "ground_state": {"method": "r²SCAN", "program": "our DFT code", "energy_above_hull_meV_per_atom": 0, "magnetic_order": "none"}, "notes_on_the_results": {"notes": ["VASP then relaxed the perfect cell and five of the defect's structures in DD-RSH-CAM, on the same lattice. The perfect cell's atoms moved by up to 0.12 Å, which gained 1.12 eV, and the defect's structures were given the same moves beforehand. The valence-band top is the perfect cell's highest level, moved by r²SCAN's step from its k-point to the true top. The gap of 10.94 eV is DD-RSH-CAM's by our DFT code on r²SCAN's structure, plus the 0.09 eV by which relaxing widened it at the cell's k-point. DD-RSH-CAM's share of exact exchange falls from 100% at short range to 42% at long range, which is the inverse of the crystal's electronic permittivity, and is half way between at 0.3 Å.", "With r²SCAN, VASP also relaxed the states that are stable or nearly so in a larger supercell, of 162 atoms whose images lie 13.8 Å apart, and corrected them likewise. That changed their energies by 0.00 eV at +1, −0.09 eV at 0, −0.18 eV at −1, +0.18 eV at −2 and +0.59 eV at −3. DD-RSH-CAM wasn't run in that cell, and its energies at those charges are given the same changes.", "As the Fermi level rises through the gap, the defect's charge goes from +1 to 0, then −1, then −2, then −3. (+1/0) lies 6.03 eV above the valence-band top and 4.91 eV below the conduction-band bottom. (0/−1) lies 6.35 eV above the valence-band top and 4.60 eV below the conduction-band bottom. (−1/−2) lies 10.75 eV above the valence-band top and 0.20 eV below the conduction-band bottom. (−2/−3) lies 10.82 eV above the valence-band top and 0.13 eV below the conduction-band bottom.", "Counting from the valence-band top, the study from r²SCAN's energies, in HSE06's gap of 7.8 eV, has (+1/0) at 3.46 eV; (0/−1) at 4.24 eV. That puts (+1/0) 4.32 eV and (0/−1) 3.54 eV below HSE06's conduction-band bottom.", "At a charge of +1, it has 4 O at 1.80 Å, where Si had 4 O at 1.59 Å. At a charge of 0, with one unpaired electron and 91% of the atoms' spin on one Sb and two O, it has 4 O at 1.85 to 1.93 Å, where Si had 4 O at 1.59 Å, and lies 0.3 Å off the site, and one O atom has moved 0.7 Å away from the defect's site. At a charge of −1, it has 4 O at 1.91 to 2.00 Å, where Si had 4 O at 1.59 Å, and lies 0.5 Å off the site, and 2 O atoms have moved 0.9 Å off their sites. At a charge of −2, with one unpaired electron and 66% of the atoms' spin on one Sb, it has 3 O at 1.95 to 2.02 Å, where Si had 4 O at 1.59 Å (of which 1 O is now 2.38 Å away), and lies 0.7 Å off the site, and one O atom has moved 1.5 Å away from the defect's site. At a charge of −3, it has 2 O at 1.94 Å, where Si had 4 O at 1.59 Å (of which 2 O are now 2.56 Å away), and 2 O atoms have moved 1.5 Å away from the defect's site.", "The defect's own relaxation in DD-RSH-CAM gained 0.09 eV at +1, 0.19 eV at 0, 0.32 eV at −1, 0.34 eV at −2 and 0.65 eV at −3.", "At a charge of 0 the defect can capture a hole from the valence-band top, which frees 6.03 eV. The atoms then move, by 5.6 amu^½ Å in mass-weighted distance, and give 2.44 eV to phonons, so the emission peaks at 3.59 eV. Of that relaxation, 0.39 eV is the correction for the cell's size, mostly for the ions' polarisation beyond it. The motion and its forces are only those within the cell. By the forces that set off that motion, the phonons' mean energy is 67 meV, and so the Huang–Rhys factor is 36. That makes the band 0.95 eV wide at half its height in the cold, and 1.03 eV at 300 K. The two states' parabolas cross 1.3 eV up, which is the classical barrier to capture without light. Any error in DD-RSH-CAM's gap passes into these energies. Stiff modes rule the phonons' mean energy, so the Huang–Rhys factor is a lower bound. This hybrid's light wasn't checked against measurement.", "At a charge of −3 at least one starting structure didn't settle, or rearranged the whole cell, and is left out. That near the conduction-band bottom, and at so high a charge, (−1/−2) and (−2/−3) may not lie in the gap at all, given the error of the correction for the cell's size.", "The charge −2 is stable by only 0.04 eV, which is within this method's error, so it may not be stable at all. In our tests on nine oxides of Zn, Cd or main-group metals, DD-RSH-CAM's gap was always wider than the measured one, by 0.7 eV on average. So this gap may be too wide, and levels may lie nearer one edge or both than is given.", "The functionals r²SCAN, HSE06 and DD-RSH-CAM agree that this defect can turn positive (a donor level) or negative (an acceptor level), but not on its charges: in r²SCAN and HSE06 it is stable at a charge of +1, 0 and −1; in DD-RSH-CAM at +1, 0, −1, −2 and −3. A level counts here however deep it is, and needn't dope the crystal. Of the levels that can be compared, (+1/0) differs most: r²SCAN, HSE06 and DD-RSH-CAM put it 44%, 46% and 55% of the way up their gaps, and differ by 11% of the gap. These results aren't independent: each hybrid starts from r²SCAN's structures and spins and tries no other charge, and r²SCAN takes HSE06's band edges."]}, "run_times": {"this_property": ["Our DFT code, r²SCAN DFPT permittivity and Born charges with their ground state (9 atoms, 5×5×5 k-mesh, further k-points of its own for the field's response): 7 s on 4 vCPUs (AMD EPYC 9R45).", "Our DFT code, RPA@r²SCAN dielectric matrix at one q-point with its ground state (9 atoms, 9 k-points, 1,021 empty bands, 150 eV screening cutoff): 10 s on 16 vCPUs (AMD EPYC).", "Our DFT code, DD-RSH-CAM single point (9 atoms, 4×4×4 k-mesh): 12 s on 16 vCPUs (AMD EPYC).", "Our DFT code, DD-RSH-CAM's screened stand-in single point with band energies (9 atoms, 4×4×4 k-mesh, bands at 3 k-points): 17 s on 16 vCPUs (AMD EPYC).", "Our DFT code, r²SCAN single point (9 atoms, 5×5×5 k-mesh): 3 s on 4 vCPUs (AMD EPYC).", "Our DFT code, HSE06 single point with band energies (9 atoms, 4×4×4 k-mesh, bands at 3 k-points): 11 s on 16 vCPUs (AMD EPYC).", "Our DFT code, r²SCAN single point with band energies (9 atoms, 180 k-points, bands at 4 k-points): 4 s on 4 vCPUs (AMD EPYC).", "Our DFT code, r²SCAN DFPT Γ-point phonons, permittivity and Born charges with their ground state (9 atoms, 5×5×5 k-mesh, further k-points of its own for the field's response): 11 s on 16 vCPUs (AMD EPYC).", "pydefect, finite-size charge corrections, 31 runs: 2 to 3 s each on 4 vCPUs (Intel Xeon), summing to 66 s.", "Its runs, timed or not, include those on the perfect crystal, and the semilocal search for the defect's structures."]}}